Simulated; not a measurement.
{"formula": "GaAs", "space_group": "F-43m", "property": "sound speeds, the Debye temperature, and rough estimates of the thermal conductivity", "method": {"name": "Christoffel's equation for sound, starting from the crystal as relaxed in LDA", "program": "dft", "run_in": "LDA", "by_quantity": ["Debye temperature, longitudinal speed of sound, transverse speed of sound: LDA, from the elastic constants"], "in_general": "The elastic constants, from strained cells in the ground state's own method, give the speeds and the Debye temperature. Cahill's model gives the conductivity of a glass, and Slack's formula a rough one for the crystal, with no scattering calculated and the anharmonicity guessed from Poisson's ratio. In our test on 51 measured crystals, with r²SCAN's elastic constants, Slack's was typically off by a factor of 2.6, either way. The ground state's own program gives the stresses. Our own scripts fit the elastic constants to them, and apply the published formulas."}, "structure": {"cell": {"a": 5.602}, "sites": [["Ga", "4a", 0, 0, 0], ["As", "4c", 0.25, 0.25, 0.25]], "relaxed_in": "LDA", "starting_structure": "a measured one from the Crystallography Open Database"}, "values": {"longitudinal_sound_speed_of_a_polycrystal_in_km/s": 4.98, "shear_sound_speed_of_a_polycrystal_in_km/s": 2.9, "Debye_mean_of_the_sound_speeds_in_km/s": 3.19, "highest_sound_speed_in_any_direction_in_km/s": 5.28, "lowest_sound_speed_in_any_direction_in_km/s": 2.41, "acoustic_impedance_of_a_polycrystal_in_MRayl": 27.2, "Debye_temperature_from_the_elastic_constants_in_K": 339, "least_lattice_thermal_conductivity_at_300_K_by_Cahill's_model_in_W/(m_K)": 0.7, "lattice_thermal_conductivity_at_300_K_by_Slack's_formula_in_W/(m_K)": 24.6}, "notes_on_the_results": {"notes": ["Sound, from the elastic constants by the DFT code's LDA: in a polycrystal 4.98 km/s lengthwise and 2.90 in shear, from a bulk modulus of 74.3 GPa, a shear modulus of 45.8 GPa and a density of 5.46 g/cm³. Its acoustic impedance is 27.2 MRayl.", "The three waves' speeds in km/s are 4.62, 3.27 and 3.27 along a. Over all directions they range from 2.41 to 5.28.", "Debye temperature: 339 K, from a mean speed of 3.19 km/s, which is over the single crystal's directions and weights the slowest waves most.", "Cahill's model gives 0.70 W/(m K) at 300 K for the conductivity that its lattice would have as a glass, which is roughly the least that it could have.", "Slack's formula gives 25 W/(m K) at 300 K, for 2 atoms in the primitive cell and a Grüneisen parameter of 1.47, which is only guessed from Poisson's ratio, 0.24. No scattering of phonons was calculated."]}, "run_times": {"this_calculation": ["LDA relaxation in a fixed cell for the elastic constants, 2 runs (2 atoms, 21×21×21 k-mesh, 3 steps): 12 to 16 s each on 16 vCPUs (Intel Xeon)."]}}